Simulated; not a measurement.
{"formula": "La10In3Sb3", "space_group": "P-62m", "property": "orbital make-up of the electronic states", "method": {"name": "r²SCAN, with Löwdin's projections of the states", "program": "our DFT code", "known_error": "In our tests on 61 crystals, our DFT code and VASP agreed within 0.05 eV on a centre and 1 point on a share nine times in ten, but another choice of orbitals often changes a share by 10 to 60% of itself, and typically moves a centre by 0.1 eV, or by 0.3 for an early metal's d and 0.7 for a metal's p."}, "notes": ["Our DFT code projects the states on free atoms' orbitals, made orthogonal by Löwdin's method, and our own script averages over energy, so counts and shares are approximate.", "A shell's centre is the mean energy of the middle 80% of its filled states, over all its element's atoms, and its marks are the means around their 10% and 90% points. Its count includes its share of the bonds, so a formally empty shell has one too.", "Energies are from the Fermi level, and states are counted down to −12 eV, or −17 for La 5d, In 5s, In 5p, Sb 5s and Sb 5p. A shell may have gaps between its marks, so its centre is a mean and needn't be a level. Weight in a distant band can pull a mark far out, and the centre too.", "Densities of states are of both spins, and are converged to about 5%, except beside narrow peaks and in dips. Those at the Fermi level are averaged over about 0.1 eV, so beside a steep edge they take in its tail.", "The rest of the states lies in shells that aren't named, such as most elements' outer s, or in no orbital, as between the atoms. Most metals' empty p shells aren't projected on, so their neighbours' counts and shares take in part of that weight.", "The d shell of La is wide enough to take in part of the neighbours' states, so its weight in the filled states and at the Fermi level can be too high.", "The f shell of La is empty in the free atom, so its count is mixed in from other states, and its weight in the filled states and at the Fermi level depends much on the projection.", "These states are calculated without spin–orbit coupling, which would split In 5p and Sb 5p.", "The remaining notes are on the crystal's structure and ground state.", "r²SCAN can give a metal moments that are too large, or that the real one lacks, and can choose the wrong order."], "caution": "The crystal's structure or ground state is in some doubt; see the notes after the results.", "structure": {"cell": {"a": 9.622, "c": 6.836}, "sites": [["La", "3f", 0.2672, 0, 0], ["La", "3g", 0.7438, 0, 0.5], ["La", "4h", "1/3", "2/3", 0.2693], ["In", "3f", 0.62, 0, 0], ["Sb", "3g", 0.3814, 0, 0.5]], "relaxed_in": "r²SCAN", "starting_structure": "a calculated one from the Alexandria database"}, "values": {"filled_shells": {"La 5d": {"electrons_per_atom": 2.1, "centre_eV": -1.39, "lower_mark_eV": null, "upper_mark_eV": -0.2}, "La 4f": {"electrons_per_atom": 0.1, "centre_eV": -1.07, "lower_mark_eV": -3.2, "upper_mark_eV": -0.1}, "In 5s": {"electrons_per_atom": 1.2, "centre_eV": -5.1, "lower_mark_eV": -5.4, "upper_mark_eV": -3.8}, "In 5p": {"electrons_per_atom": 2.3, "centre_eV": -0.89, "lower_mark_eV": -2.4, "upper_mark_eV": -0.2}, "Sb 5s": {"electrons_per_atom": 1.5, "centre_eV": -9.21, "lower_mark_eV": -9.4, "upper_mark_eV": -8.7}, "Sb 5p": {"electrons_per_atom": 3.6, "centre_eV": -2.55, "lower_mark_eV": -3.2, "upper_mark_eV": -1.4}}, "states_at_the_fermi_level_per_eV_per_atom": 0.61, "mean_states_per_eV_per_atom_in_ranges_from_the_fermi_level": {"−1.5 to 0 eV": 0.98, "−0.3 to 0 eV": 1.08, "0 to 0.3 eV": 0.58, "0 to 1.5 eV": 1.13}, "shares_at_the_fermi_level_percent": {"La 5d": 68, "In 5p": 18, "La 4f": 6, "Sb 5p": 2, "the rest": 5}, "states_at_the_fermi_level_per_eV_per_atom_of_its_element": {"La 5d": 0.67, "La 4f": 0.056, "In 5s": 0.009, "In 5p": 0.58, "Sb 5s": 0.014, "Sb 5p": 0.068}}, "ground_state": {"method": "r²SCAN", "program": "our DFT code", "energy_above_hull_meV_per_atom": 35, "magnetic_order": "antiferromagnetic", "kind_of_order_is_decided_in_this_method": false}, "notes_on_the_results": {"notes": ["Part of La 5d lies far down, among the s bands, which pull its lower mark down to −4.8 eV, so that isn't given as a value.", "Within 1.5 eV of the Fermi level the density of states, per eV and atom and averaged over about 0.1 eV, is highest (1.95) at the upper end of that range. Within 1.5 eV of the Fermi level it is lowest (0.25) at the lower end of that range.", "The remaining notes are on the crystal's structure and ground state.", "The magnetic order is undecided, since the lowest states are too close to rank with confidence."]}, "run_times": {"this_property": ["Our DFT code, r²SCAN single point with density of states (32 atoms, 60 k-points, 280-point k-mesh for the density of states, spin-polarised): 46 min on 16 vCPUs (Intel Xeon)."]}}